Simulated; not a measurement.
{"formula": "GaP", "space_group": "P6_3mc", "property": "orbital make-up of the electronic states", "method": {"name": "r²SCAN, with Löwdin's projections of the states", "program": "our DFT code", "known_error": "In our tests on 61 crystals, our DFT code and VASP agreed within 0.05 eV on a centre and 1 point on a share nine times in ten, but another choice of orbitals often changes a share by 10 to 60% of itself, and typically moves a centre by 0.1 eV, or by 0.3 for an early metal's d and 0.7 for a metal's p."}, "notes": ["Our DFT code projects the states on free atoms' orbitals, made orthogonal by Löwdin's method, and our own script averages over energy, so counts and shares are approximate.", "A shell's centre is the mean energy of the middle 80% of its filled states, over all its element's atoms, and its marks are the means around their 10% and 90% points. Its count includes its share of the bonds, so a formally empty shell has one too.", "Energies are from the valence-band top, and states are counted down to −17 eV. A shell may have gaps between its marks, so its centre is a mean and needn't be a level. Weight in a distant band can pull a mark far out, and the centre too.", "The shares of the highest filled and the lowest empty state are means over any states that are degenerate with them. Those within 0.3 eV can differ, since a flatter band nearby can outweigh that state.", "The rest of the states lies in shells that aren't named, such as most elements' outer s, or in no orbital, as between the atoms.", "The remaining notes are on the crystal's structure and ground state.", "The gap in r²SCAN is typically 20 to 30% too narrow, by our tests."], "values": {"filled_shells": {"Ga 4s": {"electrons_per_atom": 1.0, "centre_eV": -7.3, "lower_mark_eV": -11.8, "upper_mark_eV": -3.8}, "Ga 4p": {"electrons_per_atom": 1.9, "centre_eV": null, "lower_mark_eV": null, "upper_mark_eV": -1.5}, "P 3p": {"electrons_per_atom": 3.7, "centre_eV": -3.17, "lower_mark_eV": -6.6, "upper_mark_eV": -1.2}}, "shares_within_0.3_eV_of_the_valence_band_top_percent": {"P 3p": 86, "Ga 4p": 12, "the rest": 2}, "shares_within_0.3_eV_of_the_conduction_band_bottom_percent": {"Ga 4p": 31, "Ga 4s": 26, "P 3p": 16, "the rest": 27}, "shares_of_the_highest_filled_state_percent": {"P 3p": 90, "Ga 4p": 8, "the rest": 2}, "shares_of_the_lowest_empty_state_percent": {"Ga 4s": 38, "Ga 4p": 20, "P 3p": 8, "the rest": 34}}, "structure": {"cell": {"a": 3.843, "c": 6.334}, "sites": [["Ga", "2b", "1/3", "2/3", 0], ["P", "2b", "1/3", "2/3", 0.3739]], "relaxed_in": "r²SCAN", "starting_structure": "a calculated one from the Open Quantum Materials Database"}, "ground_state": {"method": "r²SCAN", "program": "our DFT code", "energy_above_hull_meV_per_atom": 10, "magnetic_order": "none"}, "notes_on_the_results": {"notes": ["Part of Ga 4p lies far down, among the s bands, which pull its lower mark down to −11.2 eV, and can pull its centre too, which comes out at −4.78 eV, so neither is given as a value.", "The remaining notes are on the crystal's structure and ground state.", "The crystal lies 10 meV per atom above another structure of this formula, a measured one (COD 9008846) in space group F-43m."]}, "run_times": {"this_property": ["Our DFT code, r²SCAN single point with density of states (4 atoms, 256 k-points, 2,601-point k-mesh for the density of states): 5 s on 4 vCPUs (AMD EPYC)."]}}